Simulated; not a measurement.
{"formula": "CoNiPt4", "space_group": "P4/mmm", "property": "relaxed structure and formation energy", "method": {"name": "r²SCAN", "program": "our DFT code", "known_error": "On magnetic metals in our tests, it missed measured formation enthalpies by 0.08 eV per atom and volumes by 2% on average. Its competing phases and elements may have used any of our builds. Put on one zero, their energies agreed within 0.13 meV per atom in nine of ten, but about one magnetic run in fifty ended in another state."}, "notes": ["A learned potential took the relaxation's first steps, and DFT finished it. No distortion of lower symmetry was looked for, except any that an order of spins or orbitals brings, so the crystal may be unstable against one.", "The values with spin–orbit coupling rest on a further run, with no atom moved and the spins started along c. All the others leave it out. In our tests on six compounds, our DFT code and VASP differed by 0.01 eV per atom on average in the coupling's effect on the formation energy.", "The hull is built from a list of measured and predicted phases of these elements, in the same method. Most of those were relaxed by a learned potential and then loosely by DFT, which in a few left the potential's cell as it was.", "In our tests the cohesive energies of 22 transition metals missed by 0.4 eV per atom on average, and a compound carries its elements' errors in proportion.", "The states at the Fermi level are averaged over about 0.1 eV.", "A label such as Pt1 counts that element's sites, in the structure's order.", "The formation energy is relative to ferromagnetic fcc Co (lower in r²SCAN than its usual form), ferromagnetic fcc Ni and fcc Pt.", "Our list of phases has no other structure of this formula, so none was compared.", "r²SCAN puts the magnetic metals Cr, Fe and Co too low in energy beside many of their compounds, so one that has been made can seem unstable, most of all where that element is among its competing phases. In our tests, the formation energies of CoSb, Co₂P, Zr₂Co, HfCo₂, FeGe, FeSi and Cr₃Si lay about 0.1 to 0.2 eV per atom above measured ones, but those of Pt's alloys with Cr or Fe (CrPt₃, FePt, FePt₃ and Fe₃Pt) lay about as far below.", "r²SCAN can give a metal moments that are too large, or that the real one lacks, and can choose the wrong order."], "structure": {"cell": {"a": 2.722, "c": 11.287}, "sites": [["Co", "1a", 0, 0, 0], ["Ni", "1d", 0.5, 0.5, 0.5], ["Pt", "2g", 0, 0, 0.3451], ["Pt", "2h", 0.5, 0.5, 0.1588]], "relaxed_in": "r²SCAN", "before_relaxation": {"source": "a calculated one from the Alexandria database", "space_group": "P4/mmm", "cell": {"a": 2.733, "c": 11.457}, "sites": [["Co", "1a", 0, 0, 0], ["Ni", "1d", 0.5, 0.5, 0.5], ["Pt", "2g", 0, 0, 0.3431], ["Pt", "2h", 0.5, 0.5, 0.1578]]}}, "values": {"formation_energy_eV_per_atom": -0.135, "energy_above_hull_meV_per_atom": 4, "cohesive_energy_eV_per_atom": 5.49, "band_gap_eV": 0.0, "states_at_fermi_level_per_eV_per_atom": 0.8, "unenhanced_sommerfeld_coefficient_mJ_per_K2_per_mol_of_atoms": 1.89, "density_g_per_cm3": 17.83, "volume_Å3_per_atom": 13.94, "magnetic_order": "ferromagnetic", "kind_of_order_is_decided_in_this_method": true, "net_moment_μB_per_formula_unit": 4.54, "formation_energy_with_spin_orbit_eV_per_atom": -0.119, "band_gap_with_spin_orbit_eV": 0.0, "states_at_fermi_level_with_spin_orbit_per_eV_per_atom": 0.82, "dimensions_of_bonding": 3, "is_polar": false, "nearest_neighbours_Å": {"Ni–Pt": 2.6, "Co–Pt": 2.63}, "neighbours": {"Co": "8 Pt at 2.63 Å and 4 Co at 2.72 Å [cuboctahedron]", "Ni": "8 Pt at 2.60 Å and 4 Ni at 2.72 Å [cuboctahedron]", "Pt1": "4 Ni at 2.60 Å and 8 Pt (4 at 2.72 and 4 at 2.85 Å) [cuboctahedron]", "Pt2": "4 Co at 2.63 Å and 8 Pt (4 at 2.72 and 4 at 2.85 Å) [cuboctahedron]"}, "lowest_mixture_of_other_formulas": [{"formula": "CoNi2Pt6", "space_group": "Fmmm", "share_of_atoms": 0.75, "formation_energy_eV_per_atom": -0.136, "structure_is_by_analogy": true}, {"formula": "CoPt2", "space_group": "I4/mmm", "share_of_atoms": 0.25, "formation_energy_eV_per_atom": -0.152, "structure_is_from": "Alexandria"}], "energy_above_that_mixture_meV_per_atom": 4}, "notes_on_the_results": {"notes": ["The relaxed crystal is itself among the listed phases, one from Alexandria."]}, "run_times": {"relaxation_and_ground_state": ["The learned potential PET-OMat, first guess at the structure, which DFT may not use (6 atoms): 11 s on 4 vCPUs (Intel Xeon).", "Our DFT code, r²SCAN single point, 8 runs: from 8 s (6 atoms, 512 k-points, light settings) to 35 s (6 atoms, 1,296 k-points, spin-polarised) on 4 vCPUs (AMD EPYC), summing to 2.3 min.", "Our DFT code, r²SCAN single point, 5 runs (spin-polarised): from 14 s (12 atoms, 256 k-points, light settings) to 35 s (12 atoms, 648 k-points) on 16 vCPUs (AMD EPYC), summing to 1.8 min.", "Our DFT code, r²SCAN relaxation, 3 runs (spin-polarised): from 12 s (6 atoms, 484 k-points, 5 steps) to 34 s (12 atoms, 648 k-points, 4 steps) on 16 vCPUs (AMD EPYC), summing to 59 s.", "Our DFT code, r²SCAN single point with band energies (6 atoms, 1,296 k-points, bands at 241 k-points, spin-polarised): 25 s on 16 vCPUs (AMD EPYC).", "Our DFT code, r²SCAN single point with density of states (6 atoms, 363 k-points, 2,904-point k-mesh for the density of states, spin-polarised): 11 s on 16 vCPUs (AMD EPYC).", "Our DFT code, r²SCAN+SOC single point with density of states (6 atoms, 363 k-points, 2,904-point k-mesh for the density of states): 32 s on 16 vCPUs (AMD EPYC).", "Together these used 72 vCPU-minutes."]}}